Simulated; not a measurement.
{"formula": "Ba3Ce2O6", "space_group": "C2/m", "property": "relaxed structure and formation energy", "method": {"name": "r²SCAN+U (U = 1 eV on Ce)", "program": "dft", "known_error": "On oxides and halides of Ce and uranium in our tests, it missed measured formation enthalpies by 0.04 eV per atom on average."}, "notes": ["A learned potential took the relaxation's first steps, and DFT finished it. No distortion of lower symmetry was looked for, except any that an order of spins or orbitals brings, so the crystal may be unstable against one.", "The hull is built from a list of measured and predicted phases of these elements, in the same method. Most of those were relaxed by a learned potential and then loosely by DFT, which in a few left the potential's cell as it was.", "The energies of the metals with a U, and of O₂, F₂ and Cl₂, each have a shift that is fitted to measured formation enthalpies.", "A label such as Ba1 counts that element's sites, in the structure's order.", "The formation energy is relative to bcc Ba, Ce's fitted energy and O₂'s fitted energy.", "Its gap is called direct or indirect in the zone of the magnetic cell, which is twice as large as the crystal's primitive cell and folds its bands.", "In our tests on UO₂, CeO₂ and CeF₃, the gap in r²SCAN+U was about 1 to 3 eV too narrow (against the measured gaps in Chen and Kaltsoyannis, J. Phys. Chem. C 126, 11426, 2022; Lukens et al., Chemical Science, 2023; and Itoh et al., Journal of Luminescence, 2009).", "r²SCAN+U can choose the wrong magnetic order, or give one to a crystal that really has none."], "caution": "Some of these results are doubtful; see the notes after them.", "values": {"formation_energy_eV_per_atom": -3.192, "energy_above_hull_meV_per_atom": 99, "band_gap_eV": 0.71, "gap_is_direct": true, "least_direct_gap_eV": 0.71, "density_g_per_cm3": 5.86, "volume_Å3_per_atom": 20.31, "magnetic_order": "antiferromagnetic", "kind_of_order_is_decided_in_this_method": false, "net_moment_μB_per_formula_unit": 0.0, "dimensions_of_bonding": 3, "is_polar": false, "nearest_neighbours_Å": {"Ce–O": 2.23, "Ba–O": 2.49}, "neighbours": {"Ba1": "8 O (4 at 2.87, 2 at 2.91 and 2 at 2.94 Å) [BaO₈ cube]", "Ba2": "7 O (1 at 2.49 and 6 at 2.88 to 3.24 Å) [2 more O at 3.64 Å]", "Ce": "5 O at 2.23 to 2.31 Å [CeO₅ square pyramid]", "O1": "2 Ce at 2.30 Å (164° apart) and 4 Ba at 2.91 to 3.24 Å", "O2": "1 Ce at 2.23 Å and 3 Ba (1 at 2.49 and 2 at 2.88 Å)", "O3": "2 Ce at 2.29 and 2.31 Å (158° apart) and 4 Ba (2 at 2.87 and 2 at 3.20 Å)"}, "shortest_distances_of_other_pairs_Å": {"Ba–Ce": 3.58, "Ba–Ba": 3.98}, "lowest_mixture_of_other_formulas": [{"formula": "BaCe2O4", "space_group": "Pnma", "share_of_atoms": 0.636, "formation_energy_eV_per_atom": -3.552, "structure_is_from": "the Materials Project"}, {"formula": "BaO", "space_group": "Fm-3m", "share_of_atoms": 0.364, "formation_energy_eV_per_atom": -2.833, "structure_is_from": "the Materials Project"}], "energy_above_that_mixture_meV_per_atom": 99}, "structure": {"cell": {"a": 22.085, "b": 4.558, "c": 4.523, "beta": 101.16}, "sites": [["Ba", "2a", 0, 0, 0], ["Ba", "4i", 0.1834, 0, 0.1351], ["Ce", "4i", 0.3996, 0, 0.4077], ["O", "4i", 0.0857, 0, 0.5849], ["O", "4i", 0.2981, 0, 0.2272], ["O", "4i", 0.4197, 0, 0.9249]], "relaxed_in": "r²SCAN+U (U = 1 eV on Ce)", "before_relaxation": {"source": "a calculated one from the Alexandria database", "space_group": "I4/mmm", "cell": {"a": 4.541, "c": 21.981}, "sites": [["Ba", "2a", 0, 0, 0], ["Ba", "4e", 0, 0, 0.1838], ["Ce", "4e", 0, 0, 0.3996], ["O", "4e", 0, 0, 0.2992], ["O", "8g", 0, 0.5, 0.0883]]}}, "notes_on_the_results": {"notes": ["The crystal's relaxation began in space group I4/mmm with 11 atoms in the primitive cell, and didn't keep that symmetry.", "Through its 8 O, Ba1 shares faces with 2 Ba, edges with 4 Ba and 8 Ce, and corners with 8 Ba. Through its 7 O, Ba2 shares faces with 1 Ba and 2 Ce, edges with 4 Ba and 2 Ce, and corners with 6 Ba and 1 Ce. Through its 5 O, Ce shares faces with 2 Ba, edges with 6 Ba, and corners with 1 Ba and 4 Ce (Ce–O–Ce 158 to 164°).", "Another structure of this formula, one from Alexandria in space group I4/mmm, is level with the crystal, and has nearly the same volume.", "The magnetic order is undecided, since the states that were compared may fill their orbitals differently.", "Occupations of the f shells' natural orbitals, out of 1 for each spin, with U = 1 eV on Ce: Ce, majority 0.82, 0.05 × 2, 0.03, 0.02 × 2, 0.00 and minority 0.05, 0.04, 0.03, 0.02 × 2, 0.01, 0.00.", "The electrons with a U may settle in several states, and this is the lowest that a search found in this cell. The orbitals with a U have less symmetry than the starting structure, and the atoms were free to follow. An order of f orbitals can distort a crystal far more here than it really does. The moment on Ce is the spin alone, without the orbital moment, which opposes the spin and is usually larger."]}, "run_times": {"relaxation_and_ground_state": ["The learned potential PET-MAD, first guess at the structure, which DFT may not use (11 atoms): 15 s on 4 vCPUs (AMD EPYC).", "r²SCAN+U single point, 16 runs: from 28 s (11 atoms, 100 k-points, light settings) to 2.0 min (11 atoms, 243 k-points, spin-polarised) on 4 vCPUs (Intel Xeon), summing to 18 min.", "r²SCAN+U single point, 26 runs (spin-polarised): from 14 s (11 atoms, 160 k-points, light settings) to 4.8 min (22 atoms, 96 k-points) on 16 vCPUs, summing to 32 min.", "r²SCAN+U search for the lowest filling of the orbitals, 3 runs (spin-polarised, light settings): from 34 s (11 atoms, 20 k-points) to 60 s (22 atoms, 10 k-points) on 4 vCPUs (Intel Xeon), summing to 2.5 min.", "r²SCAN+U relaxation, 4 runs (spin-polarised): from 3.3 min (11 atoms, 243 k-points, 9 steps) to 15 min (22 atoms, 60 k-points, 17 steps) on 16 vCPUs, summing to 25 min.", "r²SCAN+U single point with band energies, 2 runs (22 atoms, 96 k-points, spin-polarised): 37 s (bands at 5 k-points) and 1.9 min (bands at 88 k-points) on 16 vCPUs.", "Together these used 17 vCPU-hours."]}}